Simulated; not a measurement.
{"formula": "CaRuP", "space_group": "P4/nmm", "property": "electric field gradients and quadrupole couplings", "method": {"name": "r²SCAN", "program": "dft", "known_error": "In our tests on 74 crystals, 83 quadrupole couplings of various elements lay typically 10% from the measured ones, and within 25% four times in five, though small ones can be far off."}, "notes": ["The gradients are for atoms at rest. Vzz is the tensor's principal value of largest size. A coupling is the size of eQVzz/h, for the isotope's tabulated quadrupole moment Q (Stone, IAEA, INDC(NDS)-0833, 2021)."], "caution": "Some of these results are doubtful; see the notes after them.", "values": {"sites": {"Ca": {"Vzz_1e21_V_per_m2": -1.48, "asymmetry": 0.0, "Vzz_axis": "along c (towards a neighbouring P)", "isotope": "43Ca", "quadrupole_coupling_size_MHz": 1.46, "highest_NQR_line_MHz": 0.313}, "Ru": {"Vzz_1e21_V_per_m2": 3.48, "asymmetry": 0.0, "isotope": "101Ru", "quadrupole_coupling_size_MHz": 38.7, "highest_NQR_line_MHz": 11.6}, "P": {"Vzz_1e21_V_per_m2": -1.14, "asymmetry": 0.0}}}, "structure": {"origin_choice": 2, "cell": {"a": 4.069, "c": 6.69}, "sites": [["Ca", "2c", 0.25, 0.25, 0.3334], ["Ru", "2a", 0.75, 0.25, 0], ["P", "2c", 0.25, 0.25, 0.8175]], "relaxed_in": "r²SCAN", "starting_structure": "a calculated one from the Alexandria database"}, "ground_state": {"method": "r²SCAN", "program": "dft", "energy_above_hull_meV_per_atom": 65, "magnetic_order": "none"}, "notes_on_the_results": {"notes": ["At Ru and P, a coarser mesh of k-points may change the gradient by up to a quarter, or by 0.04 × 10²¹ V/m² where it is small."]}, "run_times": {"this_property": ["r²SCAN single point with electric field gradients (6 atoms, 3,528 k-points): 8 s on 16 vCPUs (AMD EPYC).", "r²SCAN single point with electric field gradients (6 atoms, 1,690 k-points): 14 s on 4 vCPUs (AMD EPYC).", "Together these used 3.1 vCPU-minutes."]}}